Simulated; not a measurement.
{"formula": "Bi2(SO4)3", "space_group": "C2/c", "property": "point defect", "of": {"defect": "O vacancy", "site": ["O", "8f", 0.0694, 0.0558, 0.2439]}, "method": {"name": "r²SCAN supercell at one k-point, searched from several starting structures in PBEsol, corrected for its size, and set against HSE06's band edges", "program": "VASP 6.6.1, with our DFT code for the band edges and the permittivity, and pydefect 0.10.1 for the correction", "known_error": "Seven anion vacancies' levels were 0.6 eV from measured ones on average; formation energies were 0.5 eV off for Schottky and Frenkel pairs, nearly all in halides, and a like calculation of neutral oxygen vacancies was 0.8 eV off."}, "notes": ["The band edges are HSE06's, by our DFT code, 6.0 eV apart. Aligned by the mean electrostatic potential, HSE06's valence-band top lies 0.76 eV below r²SCAN's, and its conduction-band bottom 0.29 eV above r²SCAN's, whose gap is 4.97 eV with the supercell's settings. These values leave out spin–orbit coupling, which narrows the ground state's gap by 1.12 eV. Unless it is said below, a deep level stays put while those edges move, so its depth changes by that edge's shift.", "The remaining notes are on the crystal's structure and ground state.", "With spin–orbit coupling a gap in r²SCAN is usually too narrow, so it needn't be nearer the real one than the gap without."], "caution": "Some of these results are doubtful; see the notes after them.", "structure": {"cell": {"a": 17.425, "b": 6.807, "c": 8.354, "beta": 101.54}, "sites": [["Bi", "8f", 0.1498, 0.1051, 0.0526], ["S", "4e", 0, 0.9294, 0.25], ["S", "8f", 0.189, 0.4088, 0.6937], ["O", "8f", 0.0214, 0.1907, 0.8993], ["O", "8f", 0.0694, 0.0558, 0.2439], ["O", "8f", 0.1424, 0.409, 0.1659], ["O", "8f", 0.1516, 0.2544, 0.5847], ["O", "8f", 0.1982, 0.3521, 0.8697], ["O", "8f", 0.2286, 0.056, 0.3262]], "relaxed_in": "r²SCAN", "starting_structure": "a calculated one from the Materials Project"}, "values": {"stable_charges": null, "transition_levels": null, "formation_energy_with_fermi_level_at_valence_band_top_eV": null, "formation_energy_with_fermi_level_in_mid_gap_eV": null}, "ground_state": {"method": "r²SCAN", "program": "our DFT code", "energy_above_hull_meV_per_atom": 0, "magnetic_order": "none"}, "notes_on_the_results": {"notes": ["Charges from +2 to −4 were calculated, in a supercell of 102 atoms whose images lie 10.8 Å apart. There, at one mean-value k-point, away from Γ, VASP relaxed 17 defect structures with PBEsol, and then, with r²SCAN, the best at each charge that the defect held. A relaxation stops, often at its first step in the second functional, once it is predicted to gain under 4 meV more in the first or 8 meV in the second, and that gain is counted. One that runs out of steps may have up to 50 meV left. The size correction (after Kumagai and Oba) uses a static permittivity of 16 to 25 by axis. Of three sites it is on the one that is lowest at a charge of +2, by 0.04 and 1.08 eV in PBEsol. Its other charges were started only there, and on another site its levels may differ. Of the six sites that O has, only three were calculated.", "The defect's levels aren't settled, since at a charge of −4 the whole cell rearranged. Started from the same rearrangement, the perfect supercell gains nothing that matters in PBEsol, so the rearrangement is the defect's own, and reaches too far for this cell.", "The study goes on without counting those runs of the defect, so none of the numbers below is settled. That leaves no calculated state at a charge of −4, though one there may be stable. It may lie far lower, so any formation energy below may be far too high, and any charge beyond those that were calculated is a guess. As the Fermi level rises through the gap, the defect's charge goes from +2 to 0, then −2, then −3. (+2/0) lies 2.29 eV above the valence-band top and 3.72 eV below the conduction-band bottom. It takes more than one electron at once (negative U), and there the charge +1 lies 0.39 eV higher. (0/−2) lies 4.32 eV above the valence-band top and 1.69 eV below the conduction-band bottom. It takes more than one electron at once (negative U), and there the charge −1 lies 0.41 eV higher. (−2/−3) lies 4.91 eV above the valence-band top and 1.11 eV below the conduction-band bottom.", "At a charge of +2, one S atom nearby moves 1.1 Å away from the site, and then has 4 O at 1.43 to 1.68 Å. At a charge of 0, one O atom nearby moves 2.1 Å, into the empty site (so that the vacancy is then on that atom's site), and then has 1 S at 1.56 Å. At a charge of −2, one O atom nearby moves 1.8 Å, into the empty site (so that the vacancy is then on that atom's site), and then has 1 S at 1.64 Å and 2 Bi at 2.31 Å, while one other O atom moves 1.1 Å. At a charge of −3, with one unpaired electron and 76% of the atoms' spin on one Bi, one O and one S, one O atom nearby moves 2.0 Å, into the empty site (so that the vacancy is then on that atom's site), and then has 1 S at 1.67 Å and 2 Bi at 2.24 to 2.37 Å, while one other O atom moves 1.1 Å.", "Formation energy, not settled: 0.65 eV with the Fermi level in mid-gap (−3.93 eV at the valence-band top and −3.84 eV at the conduction-band bottom), under the conditions of growth that favour the defect most, with a chemical potential, counted from the element at 0 K, of −1.90 eV for O, in equilibrium with elemental S and solid Bi₂O(SO₄)₂. Under the conditions that favour it least, it costs 0.80 eV more. Where the energy is below zero, the defect would form until it had moved the Fermi level.", "At a charge of +2 the defect can capture an electron from the conduction-band bottom, which frees 3.33 eV. Its luminescence isn't settled, since its levels aren't, so these numbers are only for information. The atoms then rearrange, by 14.5 amu^½ Å in mass-weighted distance, and give 3.11 eV to phonons, so the emission peaks at 0.22 eV. Of that relaxation, 0.30 eV is the correction for the cell's size, mostly for the ions' polarisation beyond it. The motion and its forces are only those within the cell. An atom moves by 1.5 Å or more, so that distance is too long if a like site lies nearer. By the forces that set off that motion, the phonons' mean energy is 16 meV, and so the Huang–Rhys factor is 200. That makes the band 0.52 eV wide at half its height in the cold, and 0.96 eV at 300 K. The two states' parabolas cross 0.00 eV up, which is the classical barrier to capture without light. Any error in HSE06's gap passes into these energies. This capture is at the level (+2/+1), 2.68 eV above the valence-band top and 3.33 eV below the conduction-band bottom. That isn't among the levels above, since the state at a charge of +1 misses being stable by 0.39 eV where it comes nearest. In that state, with one unpaired electron and 94% of the atoms' spin on one S and three O, one O atom nearby moves 1.9 Å, into the empty site (so that the vacancy is then on that atom's site), and then has 1 S at 1.48 Å.", "At a charge of −4 at least one starting structure didn't settle, or rearranged the whole cell, and is left out. At a charge of −3 the defect has more electrons than its kind usually holds. The extra electrons may be trapped on the host's atoms beside it, and no run shows whether they would be lower if trapped far away.", "These further numbers aren't settled. A state at a charge of −4 isn't counted, since the whole cell rearranged. If it is counted, then by r²SCAN's own states, at +2, +1, 0, −1, −2, −3 and −4, (−3/−4) lies 0.94 eV below the conduction-band bottom.", "At a charge of 0, −2 and −3 the vacancy has moved from the site that is named to a neighbouring one, which may be of another kind. Only the nearest neighbours are listed, so longer bonds may be left out.", "The remaining notes are on the crystal's structure and ground state.", "Learned potentials relaxed some other structures of this formula and put them higher, and DFT didn't calculate them, so one may still be lower.", "Without spin–orbit coupling, a wide gap in r²SCAN of an oxide of Bi is typically within about 10% of the measured edge of absorption."]}, "run_times": {"this_property": ["Our DFT code, r²SCAN single point (34 atoms, 30 k-points): 24 s on 4 vCPUs (AMD EPYC).", "Our DFT code, HSE06 single point with band energies (34 atoms, 15 k-points, bands at 4 k-points): 3.2 min on 16 vCPUs (AMD EPYC).", "Our DFT code, r²SCAN single point with band energies (34 atoms, 48 k-points, bands at 4 k-points): 12 s on 16 vCPUs (AMD EPYC).", "Our DFT code, r²SCAN DFPT Γ-point phonons, permittivity and Born charges with their ground state (34 atoms, 30 k-points, further k-points of its own for the field's response): 2.2 min on 16 vCPUs (AMD EPYC).", "pydefect, finite-size charge corrections, 23 runs: 2 to 4 s each on 4 vCPUs, summing to 62 s.", "Its runs, timed or not, include those on the perfect crystal, and any on an element, but not those behind its hull of competing phases."]}}